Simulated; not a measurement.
{"formula": "Cu2CdGeTe2Se2", "space_group": "Fmm2", "property": "point defect", "of": {"defect": "N on Te's site"}, "method": {"name": "r²SCAN+rVV10 supercell at one k-point, searched from several starting structures in PBEsol, corrected for its size, and set against HSE06's band edges", "program": "VASP 6.6.1, with our DFT code for the band edges and the permittivity, and pydefect 0.10.1 for the correction", "known_error": "Twenty-four acceptors' levels were 0.26 eV from measured ones on average, and mostly too deep; formation energies were 0.5 eV off for Schottky and Frenkel pairs, nearly all in halides, and a like calculation of neutral oxygen vacancies was 0.8 eV off; those tests had no host whose gap r²SCAN closes."}, "notes": ["Charges from +1 to −1 were calculated, in a supercell of 48 atoms whose images lie 11.0 Å apart. There, at one mean-value k-point, away from Γ, VASP relaxed eight defect structures with PBEsol, and then, with r²SCAN+rVV10, the best at each charge that the defect held. A relaxation stops, often at its first step in the second functional, once it is predicted to gain under 4 meV more in the first or 8 meV in the second, and that gain is counted. One that runs out of steps may have up to 50 meV left. The size correction (after Kumagai and Oba) uses a static permittivity of 12.8 to 13.6 by axis, from our DFT code's perturbation theory with r²SCAN. That functional gives this crystal a direct gap of only 0.06 eV, so the permittivity is a rough one, from a coarse k-mesh that avoids the points of high symmetry.", "N₂ is taken as no richer than at 1000 K and 1 bar, and all else is at 0 K.", "The remaining notes are on the crystal's structure and ground state.", "r²SCAN+rVV10 puts Cu's and Ag's filled d levels too high, so such a compound's gap is typically 0.6 to 1.1 eV too narrow, and can close."], "caution": "Some of these results are doubtful; see the notes after them.", "structure": {"cell": {"a": 8.407, "b": 8.452, "c": 11.439}, "sites": [["Cu", "8b", 0.25, 0.25, 0], ["Cd", "4a", 0, 0, 0.2255], ["Ge", "4a", 0, 0, 0.732], ["Te", "8c", 0, 0.2381, 0.8752], ["Se", "8d", 0.2285, 0, 0.6016]], "relaxed_in": "r²SCAN+rVV10", "starting_structure": "a calculated one from the Open Quantum Materials Database"}, "values": {"host_band_gap_eV": 0.61, "stable_charges": [0, -1], "transition_levels": [{"charges": "0/-1", "above_valence_band_eV": 0.03, "below_conduction_band_eV": 0.58, "kind": "shallow acceptor"}], "formation_energy_with_fermi_level_at_valence_band_top_eV": {"0": 2.82, "-1": 2.85}, "formation_energy_with_fermi_level_in_mid_gap_eV": 2.54, "growth_for_these_energies": {"favours_the_defect": "most", "chemical_potentials_from_elements_at_0_K_eV": {"N": -1.03, "Te": -0.14}, "in_equilibrium_with": ["the phases into which the crystal would decompose, in its place", "elemental Ge", "N₂ gas at 1000 K and 1 bar", "solid GeTe from Alexandria"]}}, "ground_state": {"method": "r²SCAN+rVV10", "program": "our DFT code", "energy_above_hull_meV_per_atom": 30, "magnetic_order": "none"}, "notes_on_the_results": {"notes": ["Aligned by the mean electrostatic potential, HSE06's valence-band top lies 0.42 eV below r²SCAN+rVV10's, and its conduction-band bottom 0.14 eV above r²SCAN+rVV10's, whose gap is 0.05 eV with the supercell's settings. Since its bands meet or nearly do, r²SCAN+rVV10's edges needn't be the same states as HSE06's, so whatever rests on them is rough. Spin–orbit coupling is left out, and may narrow that gap by up to a few tenths of an eV. Unless it is said below, a deep level stays put while those edges move, so its depth changes by that edge's shift.", "The level (0/−1) is shallow: no deeper state of its hole was found by a search that began in PBEsol, and a hydrogen-like model with a calculated band mass of 0.39 free-electron masses binds it by roughly 0.03 eV.", "At a charge of −1, it has 1 Ge at 1.85 Å, 2 Cu at 1.95 Å and 1 Cd at 2.24 Å, where Te had 2 Cu at 2.54 Å, 1 Ge at 2.59 Å and 1 Cd at 2.80 Å, and lies 0.3 Å off the site, and 2 Cu atoms have moved 0.7 to 0.8 Å towards the defect's site.", "These energies put the crystal 30 meV per atom above its competing phases of other formulas, which is within the functional's error, so it is taken as level with them, which narrows the chemical potentials' range or fixes them.", "With so narrow a gap in r²SCAN the bands are far from parabolic, so the band mass is rough, and so is a shallow level's depth. Only the nearest neighbours are listed, so longer bonds may be left out."]}, "run_times": {"this_property": ["Our DFT code, r²SCAN single point, 2 runs (8 atoms): 12 s (4×4×4 k-mesh) and 37 s (432 k-points) on 4 vCPUs (AMD EPYC).", "Our DFT code, r²SCAN single point with band energies (8 atoms, 245 k-points, bands at 183 k-points): 16 s on 16 vCPUs (AMD EPYC).", "Our DFT code, r²SCAN single point with band energies, 3 runs (8 atoms): from 17 s (5×5×5 k-mesh, bands at 4 k-points) to 25 s (245 k-points, bands at 4 k-points) on 4 vCPUs (AMD EPYC), summing to 64 s.", "Our DFT code, HSE06 single point with band energies, 2 runs (8 atoms, 75 k-points): 90 s (bands at 4 k-points) and 1.7 min (bands at 3 k-points) on 16 vCPUs (AMD EPYC).", "Our DFT code, HSE06 single point (8 atoms, 75 k-points): 66 s on 16 vCPUs (AMD EPYC).", "Our DFT code, r²SCAN DFPT permittivity and Born charges with their ground state (8 atoms, 45 k-points): 14 min on 4 vCPUs (AMD EPYC).", "Our DFT code, r²SCAN DFPT Γ-point phonons with their ground state (8 atoms, 45 k-points): 14 min on 16 vCPUs (AMD EPYC).", "pydefect, finite-size charge corrections, 7 runs: 2 to 3 s each on 4 vCPUs (AMD EPYC), summing to 17 s.", "Its runs, timed or not, include those on the perfect crystal, and any on an element, but not those behind its hull of competing phases."]}}